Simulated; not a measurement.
{"formula": "SrSO3", "space_group": "Pnma", "property": "band gap under pressure", "method": {"name": "r²SCAN, from cells of slightly less and more volume with the shape and atoms relaxed, at 0 K", "program": "our DFT code", "known_error": "In our tests of r²SCAN on nine mostly stiff crystals without moments, the gap's dE/d ln V was on average 1.0 eV from the measured one and its dE/dP 7 meV per GPa, though a soft crystal's error per GPa can be many times that."}, "notes": ["The remaining notes are on the crystal's structure and ground state.", "The gap in r²SCAN is typically 20 to 30% too narrow, by our tests."], "caution": "Some of these results are doubtful; see the notes after them.", "values": {"gap_slope_with_pressure_meV_per_GPa": -2.9, "gap_slope_with_log_volume_eV": 0.18, "least_direct_gap_slope_with_log_volume_eV": -0.1, "hydrostatic_bulk_modulus_GPa": 61.6}, "structure": {"cell": {"a": 12.094, "b": 5.272, "c": 4.437}, "sites": [["Sr", "4c", 0.1388, 0.25, 0.0525], ["S", "4c", 0.4143, 0.25, 0.0083], ["O", "4c", 0.4377, 0.25, 0.6676], ["O", "8d", 0.1621, 0.5212, 0.5554]], "relaxed_in": "r²SCAN", "starting_structure": "a guess, made by putting other elements into another crystal's structure, and relaxing or resizing it with learned potentials"}, "ground_state": {"method": "r²SCAN", "program": "our DFT code", "energy_above_hull_meV_per_atom": 71, "band_gap_eV": 5.2, "magnetic_order": "none"}, "notes_on_the_results": {"notes": ["With 2% less and more volume (steps of 0.02 in ln V), and the shape and atoms relaxed, the pressure changes by +1.30 and −1.16 GPa, which is a bulk modulus of 61.6 GPa. Each 1% of volume changes a by 0.45%, b by 0.29% and c by 0.26%.", "The r²SCAN gap changes by −4 meV when squeezed and by +3 meV when stretched, so dE/d ln V is 0.18 eV and dE/dP is −2.9 meV per GPa.", "The least direct gap changes by +3 meV when squeezed and by −1 meV when stretched, so its dE/d ln V is −0.10 eV and its dE/dP is 1.6 meV per GPa. The two sides differ, so that slope is rough.", "A slope of under 1 eV in the volume is within the method's error, so even its sign is unsure.", "The remaining notes are on the crystal's structure and ground state.", "Only estimates put some other structures of this formula higher, so one may still be lower. They rest partly on a stored DFT result in ABINIT's r²SCAN, shifted by a fit to the scale of our DFT code's r²SCAN, and partly on a structure that a learned potential relaxed, and DFT didn't."]}, "run_times": {"this_property": ["Our DFT code, r²SCAN relaxation in a fixed cell, 6 runs (20 atoms, 189 k-points): from 7 s (1 step) to 29 s (6 steps) on 16 vCPUs, summing to 95 s.", "Our DFT code, r²SCAN single point with band energies, 3 runs (20 atoms, 40 k-points, bands at 35 k-points): 5 to 9 s each on 16 vCPUs, summing to 20 s.", "Together these used 31 vCPU-minutes."]}}